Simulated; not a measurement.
{"formula": "CsYbGeTe3", "space_group": "Cmcm", "property": "Bader charges", "method": {"name": "r²SCAN+rVV10, with Bader's analysis of the density", "program": "our DFT code", "known_error": "In our tests on over 100 crystals, our DFT code's and VASP's mean charges of an element differed by 0.01 e in the median, and by about 0.3 e at most, in perchlorates, where our DFT code's match a calculation with all the electrons."}, "notes": ["Sites are numbered by element in the order of the structure's list, and are given only where an element's atoms differ by 0.05 e or more.", "A Bader charge is not an oxidation state: in a salt it's usually smaller, and in an alloy it also counts how the atoms share the space.", "Our own script averages the atoms' charges, and gives any maximum of the density on a bond between two like atoms of a non-metal or metalloid to those atoms.", "Electrons between the atoms, as in an electride, count as an atom's unless the density has a maximum there.", "The values leave out spin–orbit coupling.", "The remaining notes are on the crystal's structure and ground state.", "r²SCAN binds trivalent Yb too weakly, by about 0.6 eV for each Yb atom beyond its usual error, and divalent YbCl₂ by 0.4, in our tests against measurement. It also puts Yb's filled 4f levels too high, which narrows the gap of a compound of divalent Yb or closes it.", "r²SCAN+rVV10 can give a metal moments that are too large, or that the real one lacks, and can choose the wrong order."], "caution": "The crystal's structure or ground state is in some doubt; see the notes after the results.", "values": {"mean_charges_e": {"Cs": 0.78, "Yb": 1.55, "Ge": 0.33, "Te": -0.88}, "charges_of_unlike_sites_e": {"Te1": -0.8, "Te2": -0.93}, "mean_basin_volumes_Å3": {"Cs": 39.7, "Yb": 18.2, "Ge": 21.6, "Te": 48.8}}, "structure": {"cell": {"a": 4.949, "b": 15.72, "c": 11.616}, "sites": [["Cs", "4c", 0, 0.2526, 0.25], ["Yb", "4a", 0, 0, 0], ["Ge", "4c", 0, 0.5203, 0.25], ["Te", "4c", 0, 0.9398, 0.25], ["Te", "8f", 0, 0.378, 0.5645]], "relaxed_in": "r²SCAN+rVV10", "starting_structure": "a calculated one from the Open Quantum Materials Database"}, "ground_state": {"method": "r²SCAN+rVV10", "program": "our DFT code", "energy_above_hull_meV_per_atom": 42, "magnetic_order": "ferromagnetic", "kind_of_order_is_decided_in_this_method": false}, "notes_on_the_results": {"notes": ["The remaining notes are on the crystal's structure and ground state.", "The magnetic order is undecided, since the lowest states are too close to rank with confidence.", "Spin–orbit coupling takes the ground state's density of states at the Fermi level from 0.79 to 1.02 per eV per atom. So large a change may come from a sharp peak, and is then unreliable."]}, "run_times": {"this_property": ["Our DFT code, r²SCAN+rVV10 single point with Bader charges (12 atoms, 320 k-points, spin-polarised): 2.1 min on 16 vCPUs (Intel Xeon)."]}}